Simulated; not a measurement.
{"formula": "LaSiF", "space_group": "Cmcm", "property": "plasma frequency and Fermi velocity", "method": {"name": "r²SCAN", "program": "The DFT code and BoltzTraP2 26.3.1", "known_error": "In our tests on 28 metals, its plasma frequencies missed the measured ones by 13% in the median and were mostly too high, most of all in the magnets Fe and FeSn, at 1.7 and 2.6 times the measured."}, "notes": ["BoltzTraP2 interpolated the bands from 15136 irreducible k-points. The sums over the Fermi surface are at 300 K, without spin–orbit coupling. The plasma frequency is Drude's, unscreened. All electrons are taken to have one mean free path λ, which isn't calculated. Correlations that make electrons heavier are left out."], "caution": "The crystal's structure or ground state is in some doubt; see the notes after the results.", "structure": {"cell": {"a": 4.12, "b": 14.237, "c": 3.959}, "sites": [["La", "4c", 0, 0.1373, 0.25], ["Si", "4c", 0, 0.4553, 0.25], ["F", "4c", 0, 0.7453, 0.25]], "relaxed_in": "r²SCAN", "starting_structure": "a calculated one from the Alexandria database"}, "values": {"plasma_frequency_eV": 2.04, "rms_fermi_velocity_1e5_m_per_s": 4.0, "resistivity_times_mean_free_path_1e-16_ohm_m2": 51.9, "lowest_plasma_frequency_eV": 0.65, "highest_plasma_frequency_eV": 2.58, "resistivity_times_mean_free_path_along_best_axis_1e-16_ohm_m2": 36.4, "resistivity_times_mean_free_path_along_worst_axis_1e-16_ohm_m2": 335}, "ground_state": {"method": "r²SCAN", "program": "dft", "energy_above_hull_meV_per_atom": 0, "magnetic_order": "none"}, "notes_on_the_results": {"notes": ["The plasma frequency is 2.58 eV along c, 2.32 along a and 0.65 along b, with a root mean square of 2.04. On their own k-mesh, these sums have 0.19 states per eV and atom at the Fermi level.", "The resistivity times λ is 36.4 × 10⁻¹⁶ Ω m² along a, 36.5 along c and 335 along b, with a harmonic mean of 51.9.", "The remaining notes are on the crystal's structure and ground state.", "The ground state's bands, in r²SCAN, touch or overlap only slightly, and that functional can close a real gap."]}, "run_times": {"this_property": ["r²SCAN single point with band energies (6 atoms, 400 k-points, bands at 132 k-points): 13 s on 4 vCPUs (AMD EPYC).", "r²SCAN single point with band energies, 14 runs (6 atoms, 400 k-points): from 5 s (bands at 320 k-points) to 25 s (bands at 2,760 k-points) on 16 vCPUs (AMD EPYC), summing to 3.4 min.", "BoltzTraP2, band interpolation and Boltzmann transport, 4 runs (6 atoms, 2 bands): from 2 s (132 irreducible k-points) to 19 s (2,032 irreducible k-points) on 4 vCPUs (AMD EPYC), summing to 28 s.", "BoltzTraP2, band interpolation and Boltzmann transport, 2 runs (6 atoms, 2 bands): 1.7 min (5,520 irreducible k-points) and 17 min (15,136 irreducible k-points) on 32 vCPUs.", "Together these used 11 vCPU-hours."]}}